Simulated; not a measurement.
{"formula": "Ba2TiSeS3", "space_group": "Immm", "property": "Bader charges", "method": {"name": "r²SCAN+rVV10, with Bader's analysis of the density", "program": "our DFT code", "known_error": "In our tests on over 100 crystals, our DFT code's and VASP's mean charges of an element differed by 0.01 e in the median, and by about 0.3 e at most, in perchlorates, where our DFT code's match a calculation with all the electrons."}, "notes": ["Sites are numbered by element in the order of the structure's list, and are given only where an element's atoms differ by 0.05 e or more.", "A Bader charge is not an oxidation state: in a salt it's usually smaller, and in an alloy it also counts how the atoms share the space.", "Our own script averages the atoms' charges, and gives any maximum of the density on a bond between two like atoms of a non-metal or metalloid to those atoms.", "Electrons between the atoms, as in an electride, count as an atom's unless the density has a maximum there."], "caution": "The crystal's structure or ground state is in some doubt; see the notes after the results.", "structure": {"cell": {"a": 4.739, "b": 4.936, "c": 15.728}, "sites": [["Ba", "4i", 0, 0, 0.3554], ["Ti", "2a", 0, 0, 0], ["Se", "2d", 0.5, 0, 0.5], ["S", "2b", 0, 0.5, 0.5], ["S", "4i", 0, 0, 0.1589]], "relaxed_in": "r²SCAN+rVV10", "starting_structure": "a calculated one from the Alexandria database"}, "values": {"mean_charges_e": {"Ba": 1.49, "Ti": 1.84, "Se": -1.08, "S": -1.25}, "charges_of_unlike_sites_e": {"S1": -1.15, "S2": -1.3}, "mean_basin_volumes_Å3": {"Ba": 27.0, "Ti": 8.9, "Se": 27.0, "S": 31.3}}, "ground_state": {"method": "r²SCAN+rVV10", "program": "our DFT code", "energy_above_hull_meV_per_atom": 78, "magnetic_order": "none"}, "notes_on_the_results": {"notes": ["The remaining notes are on the crystal's structure and ground state.", "The ground state's bands, in r²SCAN+rVV10, touch or overlap only slightly, and that functional can close a real gap."]}, "run_times": {"this_property": ["Our DFT code, r²SCAN+rVV10 single point with Bader charges (7 atoms, 480 k-points): 23 s on 4 vCPUs (AMD EPYC)."]}}